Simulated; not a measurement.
{"formula": "Ag4P2S7", "space_group": "C2/c", "property": "point defect", "of": {"defect": "Sr on Ag's site", "site": ["Ag", "8f", 0.0394, 0.2153, 0.0538]}, "method": {"name": "r²SCAN supercell at one k-point, searched from several starting structures in PBEsol, corrected for its size, and set against HSE06's band edges", "program": "VASP 6.6.1, with our DFT code for the band edges and the permittivity, and pydefect 0.10.1 for the correction"}, "notes": ["This Sr has its usual valence at a charge of +1, so at −1 the last electrons may be trapped on the host's atoms beside it. Only the nearest neighbours are listed, so longer bonds may be left out. HSE06 often makes so wide a gap too narrow, by a few tenths of an eV or, in the widest, by over 2 eV, so levels may lie further from one edge or both than is given, and one just inside the true gap may be missed. The edges' error also passes into the formation energies of charged states, and of those with a shallow or localised carrier.", "The remaining notes are on the crystal's structure and ground state.", "r²SCAN puts Cu's and Ag's filled d levels too high, so such a compound's gap is typically 0.6 to 1.1 eV too narrow, and can close."], "structure": {"cell": {"a": 10.881, "b": 6.547, "c": 16.333, "beta": 106.73}, "sites": [["Ag", "8f", 0.0394, 0.2153, 0.0538], ["Ag", "8f", 0.2421, 0.2084, 0.662], ["P", "8f", 0.1088, 0.1779, 0.8567], ["S", "4e", 0, -0.0024, 0.25], ["S", "8f", 0.0047, 0.3654, 0.5993], ["S", "8f", 0.1731, 0.064, 0.4359], ["S", "8f", 0.2439, 0.1786, 0.1766]], "relaxed_in": "r²SCAN", "starting_structure": "a measured one from the Crystallography Open Database"}, "values": {"host_band_gap_eV": 2.9, "stable_charges": [1, -1], "transition_levels": [{"charges": "+1/-1", "above_valence_band_eV": 1.66, "below_conduction_band_eV": 1.24}], "formation_energy_with_fermi_level_at_valence_band_top_eV": {"+1": 0.21, "0": 2.05, "-1": 3.52}, "formation_energy_with_fermi_level_in_mid_gap_eV": 1.66, "growth_for_these_energies": {"favours_the_defect": "most", "chemical_potentials_from_elements_at_0_K_eV": {"Sr": -5.83, "Ag": -0.44}, "in_equilibrium_with": ["solid Ag₃PS₄ from the Materials Project", "solid Sr₂P₂S₆ from the Materials Project"]}, "capture_of_a_carrier": {"charge_before": -1, "captures": "hole", "zero_phonon_line_eV": 1.47, "relaxation_energy_eV": 0.46, "mean_phonon_energy_meV": 28, "huang_rhys_factor": null, "classical_barrier_to_nonradiative_capture_eV": 0.55, "emission_peak_if_radiative_eV": 1.01, "emission_width_at_300_K_eV": 0.38}}, "ground_state": {"method": "r²SCAN", "program": "our DFT code", "energy_above_hull_meV_per_atom": 0, "magnetic_order": "none"}, "notes_on_the_results": {"notes": ["Charges from +1 to −1 were calculated, in a supercell of 78 atoms whose images lie 10.9 Å apart. There, at one mean-value k-point, away from Γ, VASP relaxed 13 defect structures with PBEsol, and then, with r²SCAN, the best at each charge that the defect held. A relaxation stops, often at its first step in the second functional, once it is predicted to gain under 4 meV more in the first or 8 meV in the second, and that gain is counted. One that runs out of steps may have up to 50 meV left. The size correction (after Kumagai and Oba) uses a static permittivity of 8.6 to 11.7 by axis. Of two sites it is on the one that is lowest at a charge of +1, by 0.04 eV in PBEsol. Its other charges were started only there, and on another site its levels may differ.", "Aligned by the mean electrostatic potential, HSE06's valence-band top lies 0.48 eV below r²SCAN's, and its conduction-band bottom 0.23 eV above r²SCAN's, whose gap is 2.19 eV with the supercell's settings. Unless it is said below, a deep level stays put while those edges move, so its depth changes by that edge's shift.", "The level (+1/−1) takes more than one electron at once (negative U), and there the charge 0 lies 0.19 eV higher.", "At a charge of +1, it has 6 S at 2.89 to 3.49 Å, where Ag had 5 S at 2.54 to 3.28 Å. At a charge of −1, it has 7 S at 2.96 to 3.59 Å, 1 P at 3.27 Å and 1 Ag at 3.58 Å, where Ag had 5 S at 2.54 to 3.28 Å and 1 Ag at 3.30 Å, and 2 S atoms have moved 0.9 to 1.0 Å off their sites.", "At a charge of −1 the defect can capture a hole from the valence-band top, which frees 1.47 eV. The atoms then move, by 7.5 amu^½ Å in mass-weighted distance, and give 0.46 eV to phonons, so the emission peaks at 1.01 eV. Of that relaxation, 0.04 eV is the correction for the cell's size, mostly for the ions' polarisation beyond it. The motion and its forces are only those within the cell. By the forces that set off that motion, the phonons' mean energy is 28 meV, and so the Huang–Rhys factor is 16. That makes the band 0.27 eV wide at half its height in the cold, and 0.38 eV at 300 K. The two states' parabolas cross 0.55 eV up, which is the classical barrier to capture without light. Any error in HSE06's gap passes into these energies. This capture is at the level (0/−1), 1.47 eV above the valence-band top and 1.43 eV below the conduction-band bottom. That isn't among the levels above, since the state at a charge of 0 misses being stable by 0.19 eV where it comes nearest. In that state, with one unpaired electron and 49% of the atoms' spin on one P and one S, it has 6 S at 2.93 to 3.13 Å and 1 P at 3.34 Å, where Ag had 5 S at 2.54 to 3.28 Å. Stiff modes rule the phonons' mean energy, and far softer ones the atoms' motion, so that Huang–Rhys factor can't be trusted. In our tests in GaN, this method's emission peaks were 0.15 to 0.9 eV too low."], "on_the_method": {"known_error": "Twenty donors' levels were 0.15 eV from measured ones on average, but the seven deeper than 0.1 eV were 0.4 off and the worst 1.4; formation energies were 0.5 eV off for Schottky and Frenkel pairs, nearly all in halides, and a like calculation of neutral oxygen vacancies was 0.8 eV off."}}, "run_times": {"this_property": ["Our DFT code, r²SCAN single point (26 atoms, 15 k-points): 15 s on 4 vCPUs (AMD EPYC).", "Our DFT code, HSE06 single point with band energies (26 atoms, 15 k-points, bands at 2 k-points): 4.5 min on 16 vCPUs (AMD EPYC).", "Our DFT code, r²SCAN single point with band energies (26 atoms, 36 k-points, bands at 4 k-points): 11 s on 16 vCPUs (AMD EPYC).", "Our DFT code, r²SCAN DFPT Γ-point phonons, permittivity and Born charges with their ground state (26 atoms, 32 k-points, further k-points of its own for the field's response): 2.5 min on 16 vCPUs (AMD EPYC).", "pydefect, finite-size charge corrections, 13 runs: 2 to 4 s each on 4 vCPUs (Intel Xeon), summing to 32 s.", "Its runs, timed or not, include those on the perfect crystal, and any on an element, but not those behind its hull of competing phases."]}}